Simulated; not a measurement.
{"material": "amorphous SiO₂/largely crystalline HfO₂ with an oxide layer of 75% Dy and 25% Sr", "family": "dipole layers between amorphous silica and largely crystalline hafnia", "design": {"dopant": "Dy", "codopant": "Sr", "share": 25}, "added_cations_1e14_per_cm2": {"Dy": 5.44, "Sr": 1.81}, "method": "Learned potentials made this structure. NEP89 quenched the two films, and PET-MAD relaxed them, and then, with every mass set to 25 u, melted the middle of the stack at 5000 K, held it at 3200 K for 4.5 ps, cooled it to 1400 K in 9 ps and then to 100 K, and relaxed it. r²SCAN in our DFT code at 500 eV (PAW, Γ point, dipole correction) then relaxed it for up to 12 steps, towards 0.12 eV/Å. Atoms tagged 0 stayed where the potentials put them, and those tagged 2 moved as one body. The undoped stacks' and crystalline oxides' values were calculated beforehand in our DFT code, with the same PAW files. A threshold shift is the vacuum step of a blank, which is the same stack with a layer of HfO₂, less this stack's. The learned potential is poor for open 4f shells, so it melted Y in place of Dy, and only the DFT relaxation tells the two apart. There Dy is trivalent, with its 4f electrons held in the core, so their levels are left out of the gap.", "check_against_measurements": "This method missed its check: for six elements, differences between mean shifts were 0.32 V off, where 0.25 was allowed and predicting no change gives 0.44. That supports a large change's direction, and not its size. The other quantities are unchecked. Measured with Dy alone, in other stacks: about −0.25 V from a 1 nm cap, of which an unknown share reached the interface (Van Elshocht et al., Journal of Vacuum Science and Technology B 27, 209, 2009). Measured with Sr alone, in other stacks: the most negative of five caps of unknown dose (Kirsch et al., Applied Physics Letters, 2008), whose shifts were 0.25 to 0.6 V in size (Sivasubramani et al., VLSI Symposium 2007).", "limits": "There is no silicon channel, gate metal or fixed charge, and the layer was put at the interface by hand. The potentials have no explicit long-range electrostatics. PET-MAD's energies favour large dipoles more than r²SCAN's do, so it probably exaggerates differences between layers. The slab's free faces can set its gap. The melt's height is fixed by an assumed volume for each oxide, which the added thickness mostly repeats.", "note": "This is one small glass. Its step scatters from glass to glass by 0.6 to 1.2 V, depending on the layer, so only the mean of many is a prediction. A state's shares are as our DFT code divides it among the atoms, and another division would give other shares.", "caution": "Some of these results are doubtful; see the notes after them.", "zero_of_the_shifts": "The blank only adds HfO₂ to HfO₂, which should shift nothing, yet its vacuum step lies 0.26 ± 0.05 V from that of the stack with no layer, for an unknown cause. So the zero of these shifts is unsure by about that much, and those from the blank were mostly more negative than the measured ones.", "threshold_shift_of_all_cells_V": {"mean": -0.654, "standard_error": 0.077, "cells": 128, "mean_from_the_stack_with_no_layer": -0.39}, "r2SCAN": {"vacuum_step_hafnia_less_silica_eV": -0.654, "slab_gap_eV": 4.524, "highest_filled_state_shares": {"Si": 0.0, "O": 0.95, "Hf": 0.05, "Sr": 0.0, "Dy": 0.0}, "lowest_empty_state_shares": {"Si": 0.12, "O": 0.64, "Hf": 0.14, "Sr": 0.03, "Dy": 0.07}, "threshold_shift_V": -1.212, "largest_force_left_eV_per_angstrom": 0.055, "dopants": {"Dy": {"effective_coordination_number": 5.08, "oxygen_bond_angstrom": 2.248, "share_of_its_oxygens_on_Si": 0.36, "share_of_its_oxygens_on_Hf": 0.59}, "Sr": {"effective_coordination_number": 5.58, "oxygen_bond_angstrom": 2.476, "share_of_its_oxygens_on_Si": 0.33, "share_of_its_oxygens_on_Hf": 0.75}}, "Si_O_Si_bridges": 44, "oxygens_on_one_Si": 8, "O_O_bonds": 0}, "structure_from_the_learned_potentials": {"cell_angstrom": [10.5, 10.5, 29.0], "elements": "Si O O O O Si O Si O O O O O O O O Si O O O O Si Si O Si Si Si Si O O O O O O O O O Si O O O Si Si O O O Si O Si Si Si Si O O Si O O O O O O O Si Si O O Si Si O Si O O O O O O O Hf O O O O O O Hf Hf Hf Hf Hf Hf Hf O O Hf Hf Hf Hf Hf Hf Hf Hf Hf Hf O O O O O Hf O O O Hf O O Hf O O O O O O O O O O O O O Hf O O Hf O O O O O Hf O O O O O O O Sr Dy Dy O O Sr O Dy O Dy Dy O O O O Dy O", "tags": "0000011001100101111111111000100010000001101111100111010010010100111111102211121211121211122221211111122122122111212211122212221222112222111221121111111111111111111", "positions_angstrom": [[9.438, 1.567, 7.239], [3.667, 6.087, 7.398], [10.252, 8.343, 5.618], [7.912, 2.169, 7.392], [0.241, 3.894, 8.52], [0.967, 8.153, 11.725], [6.94, 9.356, 12.933], [0.986, 3.529, 7.147], [6.335, 0.138, 7.153], [6.626, 5.548, 11.379], [4.441, 10.33, 10.932], [3.45, 8.221, 8.922], [4.907, 9.695, 5.262], [1.71, 2.19, 10.567], [9.073, 8.654, 8.118], [2.634, 4.295, 11.991], [1.194, 5.149, 12.115], [6.704, 1.066, 11.291], [0.74, 5.24, 10.578], [4.059, 9.148, 13.488], [2.477, 8.663, 11.442], [6.264, 6.968, 10.606], [7.069, 0.414, 12.745], [1.199, 6.749, 12.577], [10.039, 4.9, 9.556], [6.342, 1.71, 7.509], [2.511, 9.424, 8.332], [1.383, 8.343, 5.822], [0.193, 9.173, 12.809], [2.467, 2.821, 7.269], [5.47, 8.047, 7.202], [5.261, 2.635, 6.692], [8.007, 3.797, 12.831], [9.355, 0.16, 6.458], [1.267, 4.969, 6.473], [10.402, 2.577, 6.383], [9.43, 6.233, 8.858], [3.481, 10.419, 5.673], [10.253, 1.352, 8.633], [1.798, 10.375, 9.393], [5.472, 6.483, 9.269], [2.72, 5.62, 6.152], [1.827, 1.648, 14.349], [8.805, 4.231, 10.369], [5.688, 1.644, 9.035], [5.145, 7.817, 11.433], [2.824, 2.7, 11.64], [7.583, 8.795, 5.873], [6.082, 9.27, 6.338], [5.281, 1.18, 10.532], [4.062, 8.992, 11.891], [9.143, 7.716, 9.452], [2.229, 6.995, 5.388], [10.317, 0.514, 11.014], [9.071, 9.065, 6.529], [2.196, 9.582, 5.103], [2.842, 1.964, 13.11], [1.453, 8.596, 7.428], [3.56, 4.339, 5.485], [7.654, 7.743, 10.171], [3.37, 10.364, 7.314], [10.435, 8.108, 10.438], [4.518, 7.212, 8.211], [3.714, 2.834, 6.172], [6.286, 1.406, 13.762], [9.01, 6.234, 12.14], [10.136, 0.184, 12.554], [8.166, 4.953, 11.711], [1.364, 2.847, 15.291], [0.78, 1.035, 9.838], [4.358, 2.455, 11.119], [3.457, 1.497, 5.242], [0.242, 9.866, 21.87], [3.746, 2.092, 22.078], [9.026, 4.653, 15.658], [0.526, 6.235, 18.605], [0.033, 0.875, 17.307], [7.245, 0.62, 23.459], [5.51, 3.454, 20.235], [7.241, 9.866, 21.872], [0.079, 3.304, 18.188], [5.648, 5.916, 19.697], [1.987, 3.893, 20.217], [5.493, 7.027, 23.89], [7.351, 4.752, 19.737], [3.744, 0.618, 23.458], [8.911, 2.024, 17.917], [7.226, 10.058, 19.648], [1.953, 7.646, 18.219], [1.993, 8.457, 22.355], [8.994, 3.21, 22.374], [8.992, 4.584, 23.844], [1.995, 1.77, 23.894], [7.093, 5.107, 16.174], [5.494, 8.457, 22.354], [9.066, 7.411, 18.748], [5.417, 2.22, 18.504], [6.374, 1.36, 15.808], [5.541, 7.41, 18.333], [3.844, 4.741, 19.745], [3.81, 9.938, 19.739], [7.243, 5.876, 23.469], [3.743, 5.877, 23.469], [8.734, 0.859, 19.535], [8.993, 7.026, 23.89], [5.492, 9.831, 23.822], [5.505, 8.662, 20.188], [1.991, 4.584, 23.843], [5.494, 3.209, 22.375], [4.031, 8.856, 17.981], [6.96, 0.933, 17.82], [2.626, 0.822, 18.98], [0.243, 5.876, 23.468], [7.299, 8.56, 18.24], [3.741, 4.617, 21.889], [0.244, 0.62, 23.458], [9.001, 5.955, 20.147], [2.006, 8.274, 16.296], [8.862, 8.713, 20.247], [0.242, 4.618, 21.888], [5.493, 4.585, 23.843], [7.244, 4.619, 21.888], [5.742, 6.824, 16.436], [0.244, 2.095, 22.079], [8.996, 9.829, 23.823], [1.992, 7.026, 23.888], [4.552, 1.428, 16.771], [3.744, 7.34, 22.073], [0.242, 7.34, 22.071], [8.994, 8.456, 22.355], [8.939, 3.428, 20.219], [5.425, 0.718, 19.839], [1.995, 3.209, 22.375], [8.994, 1.769, 23.896], [7.243, 7.34, 22.072], [7.245, 2.094, 22.08], [8.409, 1.805, 15.898], [3.799, 3.487, 18.216], [0.112, 4.59, 19.748], [5.496, 1.769, 23.897], [1.994, 9.832, 23.823], [2.152, 8.648, 20.045], [7.123, 3.47, 18.105], [3.739, 9.865, 21.87], [5.974, 9.898, 15.672], [8.684, 0.711, 13.017], [5.63, 3.774, 13.183], [0.214, 9.555, 16.036], [9.466, 2.962, 14.347], [7.292, 6.113, 14.442], [0.303, 4.451, 13.24], [0.39, 10.47, 19.647], [0.444, 1.178, 13.569], [9.545, 6.269, 14.21], [2.174, 0.414, 15.329], [1.97, 2.269, 17.436], [3.827, 9.535, 15.693], [9.158, 8.225, 15.217], [3.427, 6.34, 18.594], [6.093, 3.518, 15.527], [7.71, 5.994, 18.0], [6.97, 8.24, 14.782], [0.026, 8.645, 18.0]]}, "structure_after_r2SCAN": {"cell_angstrom": [10.5, 10.5, 29.0], "elements": "Si O O O O Si O Si O O O O O O O O Si O O O O Si Si O Si Si Si Si O O O O O O O O O Si O O O Si Si O O O Si O Si Si Si Si O O Si O O O O O O O Si Si O O Si Si O Si O O O O O O O Hf O O O O O O Hf Hf Hf Hf Hf Hf Hf O O Hf Hf Hf Hf Hf Hf Hf Hf Hf Hf O O O O O Hf O O O Hf O O Hf O O O O O O O O O O O O O Hf O O Hf O O O O O Hf O O O O O O O Sr Dy Dy O O Sr O Dy O Dy Dy O O O O Dy O", "tags": "0000011001100101111111111000100010000001101111100111010010010100111111102211121211121211122221211111122122122111212211122212221222112222111221121111111111111111111", "positions_angstrom": [[9.438, 1.567, 7.239], [3.667, 6.087, 7.398], [10.252, 8.343, 5.618], [7.912, 2.169, 7.392], [0.241, 3.894, 8.52], [0.972, 8.164, 11.704], [6.934, 9.356, 12.874], [0.986, 3.529, 7.147], [6.335, 0.138, 7.153], [6.637, 5.581, 11.357], [4.423, 10.35, 10.887], [3.45, 8.221, 8.922], [4.907, 9.695, 5.262], [1.717, 2.221, 10.521], [9.073, 8.654, 8.118], [2.659, 4.323, 11.952], [1.211, 5.167, 12.079], [6.719, 1.037, 11.212], [0.769, 5.26, 10.54], [4.044, 9.212, 13.443], [2.471, 8.686, 11.408], [6.259, 6.997, 10.594], [7.061, 0.414, 12.682], [1.225, 6.763, 12.549], [10.048, 4.907, 9.551], [6.342, 1.71, 7.509], [2.511, 9.424, 8.332], [1.383, 8.343, 5.822], [0.196, 9.178, 12.793], [2.467, 2.821, 7.269], [5.47, 8.047, 7.202], [5.261, 2.635, 6.692], [7.992, 3.82, 12.789], [9.355, 0.16, 6.458], [1.267, 4.969, 6.473], [10.402, 2.577, 6.383], [9.43, 6.233, 8.858], [3.481, 10.419, 5.673], [10.253, 1.352, 8.633], [1.803, 10.386, 9.381], [5.471, 6.485, 9.265], [2.72, 5.62, 6.152], [1.799, 1.702, 14.294], [8.817, 4.231, 10.356], [5.668, 1.663, 9.01], [5.128, 7.84, 11.407], [2.832, 2.727, 11.591], [7.583, 8.795, 5.873], [6.082, 9.27, 6.338], [5.28, 1.187, 10.502], [4.053, 9.023, 11.857], [9.142, 7.717, 9.451], [2.229, 6.995, 5.388], [10.34, 0.526, 11.003], [9.071, 9.065, 6.529], [2.196, 9.582, 5.103], [2.808, 1.972, 13.045], [1.453, 8.596, 7.428], [3.56, 4.339, 5.485], [7.647, 7.767, 10.15], [3.37, 10.364, 7.314], [10.436, 8.123, 10.422], [4.518, 7.212, 8.211], [3.714, 2.834, 6.172], [6.261, 1.429, 13.662], [9.036, 6.25, 12.086], [10.127, 0.185, 12.534], [8.171, 4.977, 11.679], [1.343, 2.926, 15.196], [0.791, 1.048, 9.826], [4.372, 2.47, 11.096], [3.457, 1.497, 5.242], [0.211, 9.973, 21.731], [3.716, 2.199, 21.939], [9.012, 4.676, 15.584], [0.5, 6.323, 18.475], [0.022, 0.961, 17.214], [7.214, 0.726, 23.32], [5.484, 3.543, 20.094], [7.21, 9.972, 21.733], [0.064, 3.401, 18.054], [5.625, 5.996, 19.552], [1.959, 3.974, 20.07], [5.462, 7.133, 23.751], [7.332, 4.844, 19.606], [3.714, 0.725, 23.319], [8.904, 2.113, 17.824], [7.204, 10.144, 19.516], [1.933, 7.727, 18.096], [1.962, 8.564, 22.216], [8.963, 3.317, 22.235], [8.961, 4.691, 23.705], [1.964, 1.876, 23.755], [7.072, 5.141, 16.093], [5.463, 8.563, 22.215], [9.043, 7.497, 18.62], [5.389, 2.295, 18.39], [6.37, 1.399, 15.713], [5.503, 7.491, 18.215], [3.817, 4.818, 19.607], [3.788, 10.015, 19.616], [7.212, 5.983, 23.33], [3.712, 5.984, 23.33], [8.722, 0.942, 19.42], [8.962, 7.132, 23.751], [5.461, 9.938, 23.682], [5.481, 8.743, 20.047], [1.96, 4.691, 23.704], [5.464, 3.315, 22.236], [4.004, 8.925, 17.859], [6.939, 1.011, 17.729], [2.608, 0.886, 18.845], [0.212, 5.982, 23.329], [7.269, 8.634, 18.108], [3.711, 4.723, 21.75], [0.214, 0.726, 23.319], [8.974, 6.056, 20.027], [1.982, 8.368, 16.185], [8.838, 8.813, 20.102], [0.212, 4.724, 21.749], [5.462, 4.691, 23.704], [7.213, 4.725, 21.749], [5.726, 6.868, 16.327], [0.213, 2.202, 21.94], [8.966, 9.936, 23.684], [1.961, 7.132, 23.749], [4.538, 1.473, 16.652], [3.713, 7.447, 21.934], [0.212, 7.446, 21.932], [8.963, 8.562, 22.216], [8.911, 3.519, 20.057], [5.393, 0.799, 19.723], [1.965, 3.315, 22.236], [8.964, 1.875, 23.757], [7.212, 7.446, 21.933], [7.215, 2.201, 21.941], [8.401, 1.824, 15.806], [3.779, 3.563, 18.085], [0.09, 4.685, 19.613], [5.466, 1.876, 23.758], [1.964, 9.938, 23.684], [2.129, 8.723, 19.916], [7.093, 3.555, 17.965], [3.708, 9.972, 21.731], [5.98, 9.948, 15.597], [8.671, 0.712, 12.967], [5.606, 3.84, 13.115], [0.199, 9.638, 15.937], [9.438, 2.99, 14.271], [7.309, 6.142, 14.357], [0.297, 4.457, 13.169], [0.37, 10.537, 19.517], [0.412, 1.181, 13.559], [9.539, 6.298, 14.171], [2.166, 0.503, 15.294], [1.944, 2.358, 17.335], [3.821, 9.636, 15.637], [9.145, 8.245, 15.18], [3.397, 6.409, 18.456], [6.082, 3.56, 15.418], [7.716, 6.062, 17.873], [6.977, 8.269, 14.747], [0.013, 8.734, 17.882]]}, "notes_on_the_results": {"known_limit": "Where our DFT code holds a lanthanide's 4f shell in the core, it uses pslibrary's PAW files with an added f projector. That projector was set by agreement with VASP, so a repeat in VASP isn't wholly independent. "}, "run_times": ["melt and quench of 2 cells with the learned potential PET-MAD, 64 runs (163 atoms): 3,008 to 5,317 s each on 4 vCPUs (AMD EPYC, Intel Xeon).", "r²SCAN relaxation in our DFT code, 128 runs (163 atoms): 132 to 800 s each on 16 vCPUs (AMD EPYC, Intel Xeon).", "HSE06 single point in our DFT code, 4 runs (163 atoms): 485 to 1,202 s each on 16 vCPUs (AMD EPYC, Intel Xeon)."]}